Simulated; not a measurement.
{"material": "amorphous Zr₉₄Hf₆ oxide", "nominal_atomic_percent": {"Hf": 2.0, "O": 66.67, "Zr": 31.33}, "how_its_cells_were_made": "The learned potential PET-MAD-S 1.6 cooled 6 melts of about 99 atoms (starting temperature 3500 to 4400 K) at 81 to 230 K/ps, with its pressure corrected to DFT's, to 45% of their starting temperature, and then to 300 K in a few ps. VASP, in r²SCAN+rVV10 without spin, then relaxed each glass's atoms and volume at 0 K. Springs kept the hot anions from pairing. So fast a quench leaves more disorder than a real glass has, and the composition may really crystallise or unmix.", "cell": "Number 5 of 6. One cell's values scatter about the glass's.", "atoms_in_the_cell": {"Hf": 2, "O": 66, "Zr": 31}, "structure": {"method": "A learned potential's quench, last relaxed in r²SCAN+rVV10 by our DFT code.", "cubic_cell_side_angstrom": 10.886, "positions_angstrom": {"Hf": [[2.07, 2.6, 3.84], [4.22, 1.29, 6.03]], "O": [[7.65, 4.78, 10.8], [1.31, 3.48, 7.75], [3.29, 3.32, 2.4], [8.96, 5.18, 2.9], [10.69, 0.16, 8.39], [9.08, 10.37, 2.54], [8.2, 3.49, 5.17], [1.82, 5.86, 5.97], [5.97, 3.62, 2.78], [0.25, 2.6, 5.11], [3.61, 8.07, 7.32], [6.15, 0.79, 2.43], [9.58, 0.2, 0.04], [3.53, 1.08, 4.13], [6.94, 6.52, 1.8], [0.17, 6.08, 0.98], [2.09, 4.22, 0.02], [10.25, 5.17, 8.41], [3.85, 5.5, 8.49], [4.44, 8.98, 10.29], [0.83, 1.55, 10.86], [3.13, 3.16, 5.42], [4.3, 7.31, 4.68], [9.18, 8.75, 4.89], [4.05, 2.56, 7.8], [9.45, 7.71, 2.23], [0.98, 4.21, 3.14], [8.43, 2.29, 10.11], [6.55, 3.9, 8.42], [5.54, 1.05, 10.73], [0.92, 8.41, 6.36], [7.82, 5.93, 8.22], [6.77, 1.27, 8.19], [1.17, 8.98, 3.5], [9.58, 7.96, 7.79], [5.0, 4.94, 6.14], [2.05, 9.41, 9.13], [1.2, 0.94, 3.01], [5.61, 6.7, 9.76], [7.73, 9.71, 9.79], [5.9, 10.78, 5.27], [4.31, 9.05, 2.47], [5.06, 3.59, 0.03], [1.97, 6.7, 2.99], [10.04, 4.16, 10.74], [5.88, 2.44, 5.72], [3.13, 9.5, 5.09], [2.32, 6.9, 0.18], [9.93, 5.93, 5.23], [1.46, 6.67, 8.59], [4.36, 10.48, 7.2], [6.65, 8.54, 4.23], [10.87, 0.17, 5.62], [2.2, 0.89, 6.8], [10.66, 8.79, 0.08], [8.33, 10.59, 7.12], [6.33, 7.83, 7.25], [4.37, 5.94, 1.86], [8.5, 7.38, 10.59], [9.76, 2.38, 2.65], [3.69, 0.58, 1.53], [6.82, 9.25, 1.63], [8.37, 0.82, 4.62], [6.85, 6.08, 4.44], [1.84, 9.73, 1.14], [9.2, 2.38, 7.58]], "Zr": [[2.43, 5.09, 1.78], [5.78, 5.76, 7.77], [2.98, 4.37, 7.01], [7.13, 10.44, 3.54], [6.32, 4.15, 4.62], [0.89, 7.99, 1.66], [5.42, 2.39, 9.19], [3.38, 7.55, 9.39], [5.14, 10.16, 0.77], [0.41, 1.83, 7.07], [10.0, 4.07, 4.16], [8.57, 0.55, 9.04], [2.27, 7.58, 4.79], [2.75, 10.37, 3.04], [5.81, 5.46, 0.43], [10.22, 0.62, 3.72], [8.98, 5.88, 1.02], [2.41, 9.78, 7.2], [4.94, 2.25, 1.65], [0.84, 5.38, 10.04], [8.58, 4.12, 9.01], [10.02, 2.23, 0.61], [0.8, 10.46, 10.4], [7.8, 7.89, 8.75], [7.64, 1.65, 6.29], [0.13, 6.49, 7.08], [9.9, 9.54, 6.49], [5.15, 8.93, 5.95], [5.44, 7.4, 2.97], [8.72, 9.24, 0.77], [8.57, 7.04, 4.03]]}}, "density": {"method": "The volume that VASP's r²SCAN+rVV10 gave after the learned potential's quench.", "known_error": "It was 4% from the measured density (root mean square) in 45 oxide glasses and dense films.", "g_per_cm3": 5.46}, "thermal_conductivity": {"method": "Calculated by the harmonic theory of Allen and Feldman, in r²SCAN+rVV10 without spin, by our plane-wave PAW DFT code. That relaxed the cell's atoms again at its volume, to 0.003 eV/Å, and found its force constants by perturbation theory, at 500 eV and Γ. They were interpolated to 4×4×4 wavevectors, with the long-ranged forces of the Born charges. A mode's diffusivity sums its couplings to the others by the heat flux, and we gave that sum's delta function a Gaussian's standard deviation of 1.1 meV, which is four spacings of the lower half of the modes. The modes have Bose–Einstein statistics, and the structure is frozen at every temperature. Anharmonicity, the long free paths of sound waves, any electrons' heat and a film's interfaces are left out.", "known_error": "It usually reads low, and it failed its check on films. For about 55 bulk oxide glasses at room temperature, it gave a median 0.8 of the measured value, and 0.65 to 1.1 for eight in ten. About a quarter of those were measured as diffusivities, which we multiplied by our own heat capacities. For 19 oxide and nitride films the median was 0.8 too, but that range was 0.5 to 1.6, and it predicted the changes between one laboratory's films no better than assuming none. In–Zn and In–Ga–Zn oxides read 0.45 to 0.75, and no oxide of Hf or Zr could be checked. Other temperatures are nearly unchecked, and the cold values can be much lower still, as Si₃N₄'s was at 100 K.", "cautions": ["Some of these results are doubtful; see the notes after them."], "at_300_k_w_per_m_k": 0.982, "along_x_y_and_z_at_300_k_w_per_m_k": [0.943, 1.05, 0.95], "by_temperature_w_per_m_k": {"100 K": 0.477, "150 K": 0.676, "200 K": 0.816, "250 K": 0.913, "300 K": 0.982, "400 K": 1.07, "500 K": 1.11, "600 K": 1.14}, "notes_on_the_results": {"cautions": ["In this cell, some interpolated modes away from Γ are imaginary, and are left out."]}}, "dielectric_response": {"method": "Perturbation theory in r²SCAN+rVV10 by our DFT code, on a shifted 2×2×2 mesh, with the ions' part from the harmonic modes at Γ. One soft mode can dominate that part in a cell.", "known_error": "These weren't themselves checked against measurements. In 356 oxide cells both constants were a median 2% above those of a method in VASP, whose static constant erred by about 25% against measured oxides. That one was 1.6 to 1.8 times too high for five of nine films with much La or Zr, and only 0.4 to 0.6 of the four highest measured constants, those of Nb₂O₅, SrTa₂O₆, LaLuO₃ and a bismuth borate.", "electronic_dielectric_constant": 4.5, "static_dielectric_constant": 21.8, "mean_born_charges_e": {"Hf": 4.98, "O": -2.56, "Zr": 5.13}}, "notes_on_the_results": {"remarks": ["1 of the 6 melts showed Bragg peaks at first, and ended amorphous only when cooled again, faster."]}, "run_times": ["r²SCAN+rVV10 relaxation, perturbation theory with a field and Allen–Feldman sums in our DFT code (99 atoms): 497 s on 16 vCPUs (AMD EPYC)."]}